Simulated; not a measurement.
{"formula": "RbLaGeSe4", "space_group": "P2_1", "property": "band gap", "method": {"name": "HSE06, without phonons or spin–orbit coupling, but for the values that name the coupling", "program": "dft", "known_error": "In our tests on 150 semiconductors to which it gave 1 to 4 eV, HSE06 missed the measured gap by 0.3 eV on average, and was up to about 1 eV too narrow in ionic ones."}, "notes": ["HSE06's band edges were sought on its k-mesh, at points where the ground state's bands lie at or near their edges, and where its own levels pointed to a narrower gap. So a place that symmetry doesn't fix is usually taken from those bands, and is only rough.", "In our tests on 16 gaps under 4 eV, HSE06 with the coupling was 0.2 eV narrower than measured on average, and it can be 1 eV narrower in an ionic crystal.", "Coordinates of k are in the reciprocal axes of the conventional cell."], "values": {"band_gap_eV": 2.53, "gap_type": "indirect", "valence_top_at": "Γ", "conduction_bottom_at": "zone-boundary point k = (0.5, 0, 0)", "least_direct_gap_eV": 2.63, "least_direct_gap_at": "near k = (0.07, 0, −0.25)", "band_gap_with_spin_orbit_eV": 2.47}, "structure": {"cell": {"a": 6.879, "b": 7.067, "c": 9.292, "beta": 108.65}, "sites": [["Rb", "2a", 0.2411, 0, 0.4371], ["La", "2a", 0.2663, 0.9863, 0.9466], ["Ge", "2a", 0.2898, 0.5163, 0.1821], ["Se", "2a", 0.0846, 0.5625, 0.9271], ["Se", "2a", 0.095, 0.5151, 0.3456], ["Se", "2a", 0.4655, 0.2618, 0.772], ["Se", "2a", 0.4953, 0.2433, 0.2154]], "relaxed_in": "r²SCAN+rVV10", "starting_structure": "a calculated one from the Open Quantum Materials Database"}, "ground_state": {"method": "r²SCAN+rVV10", "program": "dft", "energy_above_hull_meV_per_atom": 0, "band_gap_eV": 2.01, "magnetic_order": "none"}, "notes_on_the_results": {"notes": ["The gap with spin–orbit coupling is HSE06's, less the 0.06 eV that the coupling takes from the gap in r²SCAN on this structure."]}, "run_times": {"this_property": ["HSE06 single point with band energies (14 atoms, 24 k-points, bands at 3 k-points): 59 s on 16 vCPUs (Intel Xeon).", "r²SCAN single point (14 atoms, 24 k-points): 15 s on 4 vCPUs (Intel Xeon).", "r²SCAN single point (14 atoms, 96 k-points): 37 s on 16 vCPUs (Intel Xeon).", "r²SCAN single point with band energies, 2 runs (14 atoms, 24 k-points): 15 s (bands at 32 k-points) and 33 s (bands at 76 k-points) on 16 vCPUs (Intel Xeon).", "r²SCAN+SOC single point with band energies (14 atoms, 24 k-points, with a search for the band edges over many further k-points): 2.9 min on 16 vCPUs (Intel Xeon).", "Together these used 85 vCPU-minutes.", "Of these, the runs added for a study of the band edges with spin–orbit coupling (methods run: r²SCAN, r²SCAN+SOC) used 69 vCPU-minutes.", "A calculation may also rest on runs that weren't added for it."]}}